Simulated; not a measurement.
{"formula": "K2PtH4", "space_group": "P4_2/mnm", "property": "Seebeck coefficient against doping and temperature", "of": {"carriers": "electrons"}, "method": {"name": "Boltzmann equation at a constant relaxation time, on r²SCAN's bands with spin–orbit coupling", "program": "The DFT code and BoltzTraP2 26.3.1", "known_error": "In our only tests with gaps over 1 eV in r²SCAN, on three oxides and TiCoSb, whose gaps reach 2.2 eV, it fell short of all 14 measured coefficients, typically by a third. Our checks add no k-points between the lines that a note describes, so a value can occasionally be off by several times what they show, above all where many bands cross near an edge, as in a supercell."}, "notes": ["Each mass is that of one parabolic band with as many electrons and the same conductivity or Seebeck coefficient.", "The values without an axis are for grains of all orientations side by side.", "While one sign of carrier conducts, the coefficient depends on how the relaxation time changes with energy, and not on its length. The second set of values has scattering in proportion to the density of states, which in doped crystals missed measurements by more, nearly always falling short, and sometimes had the wrong sign.", "The highest power factor is sought among the dopings of 10¹⁷ to 10²¹ per cm³ that give the coefficient the carriers' own sign, and leave the Fermi level within 0.5 eV of the gap.", "Doping only moves the Fermi level in the static crystal's bands, which is crude at 10²¹ per cm³. Phonon drag and polarons are left out, and whether the crystal can be so doped or so heated isn't calculated.", "The remaining notes are on the crystal's structure and ground state.", "The gap in r²SCAN is typically 20 to 30% too narrow, by our tests.", "With spin–orbit coupling a gap in r²SCAN is usually too narrow, so it needn't be nearer the real one than the gap without."], "values": {"net_doping_per_cm3": [1e+18, 1e+19, 1e+20, 1e+21], "seebeck_coefficient_microvolt_per_K": {"300 K": [-588, -390, -204, -70], "600 K": [-688, -490, -296, -123], "900 K": [-740, -542, -345, -158]}, "seebeck_coefficient_with_scattering_by_density_of_states_microvolt_per_K": {"300 K": [-525, -328, -141, -27], "600 K": [-620, -422, -229, -78], "900 K": [-682, -484, -289, -119]}, "seebeck_coefficient_by_axis_microvolt_per_K": {"a": {"300 K": [-592, -394, -209, -74], "600 K": [-694, -496, -302, -127], "900 K": [-744, -546, -349, -161]}, "c": {"300 K": [-578, -380, -192, -55], "600 K": [-671, -473, -278, -108], "900 K": [-726, -528, -332, -150]}}, "conductivity_over_relaxation_time_1e18_per_ohm_m_s": {"300 K": [0.033, 0.33, 3.2, 24], "600 K": [0.026, 0.26, 2.6, 21], "900 K": [0.022, 0.22, 2.1, 19]}, "conductivity_over_relaxation_time_by_axis_1e18_per_ohm_m_s": {"a": {"300 K": [0.036, 0.36, 3.5, 27], "600 K": [0.029, 0.29, 2.9, 24], "900 K": [0.025, 0.25, 2.5, 22]}, "c": {"300 K": [0.028, 0.28, 2.7, 16], "600 K": [0.02, 0.2, 1.9, 14], "900 K": [0.015, 0.15, 1.5, 12]}}, "fermi_level_above_the_conduction_band_bottom_eV": {"300 K": [-0.11, -0.05, 0.02, 0.13], "600 K": [-0.29, -0.17, -0.05, 0.11], "900 K": [-0.49, -0.31, -0.13, 0.08]}, "conductivity_mass_in_electron_masses": {"300 K": [0.85, 0.85, 0.88, 1.2], "600 K": [1.1, 1.1, 1.1, 1.4], "900 K": [1.3, 1.3, 1.3, 1.5]}, "seebeck_mass_in_electron_masses": {"300 K": [2.1, 2.1, 2.1, 2.4], "600 K": [2.3, 2.3, 2.3, 2.3], "900 K": [2.2, 2.2, 2.2, 2.2]}, "highest_power_factor_over_relaxation_time_1e10_W_per_m_K2_s": {"300 K": 15, "600 K": 34, "900 K": 47}, "doping_at_that_power_factor_per_cm3": {"300 K": 3e+20, "600 K": 6e+20, "900 K": 8e+20}, "seebeck_coefficient_at_that_power_factor_microvolt_per_K": {"300 K": -132, "600 K": -162, "900 K": -173}, "gap_of_these_bands_eV": 3.3}, "structure": {"cell": {"a": 5.583, "c": 8.107}, "sites": [["K", "4d", 0, 0.5, 0.25], ["Pt", "2a", 0, 0, 0], ["H", "4e", 0, 0, 0.2032], ["H", "4f", 0.2088, 0.2088, 0]], "relaxed_in": "r²SCAN", "starting_structure": "a calculated one from the Materials Project"}, "ground_state": {"method": "r²SCAN", "program": "dft", "energy_above_hull_meV_per_atom": 0, "magnetic_order": "none"}, "notes_on_the_results": {"notes": ["The bands have a gap of 3.30 eV, against a gap of 3.62 eV without spin–orbit coupling.", "Within 0.3 eV of their bottom, the conduction bands have minima at a point near k = (0.32, 0.32, 0) (4 valleys) and at A (one valley, shared by 2 bands, 0.11 eV higher). Here k is in the reciprocal axes of the conventional cell. Valleys with a barrier of under 15 meV between them count as one. Where two bands cross, the interpolation can make the crossing look like a valley.", "The sums count the calculated bands' states within 1.2 eV of the band edges, with BoltzTraP2's limit on the Fermi function's argument (fd._FD_XMAX) set to 60. For the second set, our script finds the mean squared velocity at each energy in bins of 0.005 meV, on up to eight randomly shifted k-meshes.", "BoltzTraP2 interpolated the bands from 388 k-points that symmetry leaves distinct, and misses further points near the edges by about 1 meV. The crystal's lattice planes lie up to 8.1 Å apart, so each k-point near a band edge was put on a line of 12 across the zone, at right angles to those planes. As a check, the sums were repeated with lines of half as many, and with a Fourier series that is smoother from one line to the next, each time with other random shifts. That changes the given tables of Seebeck coefficients and conductivities by 3% or less, with a coefficient's size taken as at least 86 μV/K and at most 500."]}, "run_times": {"this_property": ["r²SCAN+SOC single point with band energies, 3 runs (14 atoms, 36 k-points): from 8 s (bands at 24 k-points) to 16 s (bands at 83 k-points) on 16 vCPUs (AMD EPYC), summing to 34 s.", "r²SCAN+SOC single point with band energies, 2 runs (14 atoms, 36 k-points, bands at 140 k-points): 20 to 84 s each on 16 vCPUs (Intel Xeon).", "BoltzTraP2, band interpolation and Boltzmann transport, 3 runs (14 atoms, 10 bands): from 15 s (253 irreducible k-points) to 29 s (388 irreducible k-points) on 4 vCPUs (AMD EPYC), summing to 66 s.", "BoltzTraP2, band interpolation and search for valleys (14 atoms, 10 bands, 114 irreducible k-points): 3 s on 4 vCPUs (AMD EPYC).", "Together these used 41 vCPU-minutes."]}}